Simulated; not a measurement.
{"formula": "CsCePdCl6", "space_group": "C2", "property": "Bader charges", "method": {"name": "r²SCAN+U (U = 1 eV on Ce), with Bader's analysis of the density", "program": "our DFT code", "known_error": "In our tests on over 100 crystals, our DFT code's and VASP's mean charges of an element differed by 0.01 e in the median, and by about 0.3 e at most, in perchlorates, where our DFT code's match a calculation with all the electrons."}, "notes": ["Sites are numbered by element in the order of the structure's list, and are given only where an element's atoms differ by 0.05 e or more.", "A Bader charge is not an oxidation state: in a salt it's usually smaller, and in an alloy it also counts how the atoms share the space.", "Our own script averages the atoms' charges, and gives any maximum of the density on a bond between two like atoms of a non-metal or metalloid to those atoms.", "The remaining notes are on the crystal's structure and ground state.", "In our tests on UO₂, CeO₂ and CeF₃, the gap in r²SCAN+U was about 1 to 3 eV too narrow (against the measured gaps in Chen and Kaltsoyannis, J. Phys. Chem. C 126, 11426, 2022; Lukens et al., Chemical Science, 2023; and Itoh et al., Journal of Luminescence, 2009).", "r²SCAN+U can choose the wrong magnetic order, or give one to a crystal that really has none."], "structure": {"cell": {"a": 7.118, "b": 10.46, "c": 8.386, "beta": 100.15}, "sites": [["Cs", "2a", 0, 0, 0], ["Ce", "2b", 0, 0.6353, 0.5], ["Pd", "2b", 0, 0.2539, 0.5], ["Cl", "4c", 0.1674, 0.4101, 0.6615], ["Cl", "4c", 0.1865, 0.7477, 0.7693], ["Cl", "4c", 0.1786, 0.0984, 0.655]], "relaxed_in": "r²SCAN+U (U = 1 eV on Ce)", "starting_structure": "a calculated one from the Alexandria database"}, "values": {"mean_charges_e": {"Cs": 0.91, "Ce": 2.09, "Pd": 0.68, "Cl": -0.61}, "charges_of_unlike_sites_e": {"Cl1": -0.56, "Cl2": -0.74, "Cl3": -0.55}, "mean_basin_volumes_Å3": {"Cs": 39.1, "Ce": 20.7, "Pd": 18.2, "Cl": 32.6}}, "ground_state": {"method": "r²SCAN+U", "program": "our DFT code", "energy_above_hull_meV_per_atom": 59, "magnetic_order": "antiferromagnetic"}, "notes_on_the_results": {"notes": ["The basins leave out 11% of the cell, where the density is under 0.001 electrons per bohr³."]}, "run_times": {"this_property": ["Our DFT code, r²SCAN+U single point with Bader charges (18 atoms, 72 k-points, spin-polarised): 3.6 min on 16 vCPUs (Intel Xeon)."]}}